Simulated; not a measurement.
{"formula": "CuAg12Au3", "space_group": "P4/mmm", "property": "Bader charges", "method": {"name": "r²SCAN, with Bader's analysis of the density", "program": "our DFT code", "known_error": "In our tests on over 100 crystals, our DFT code's and VASP's mean charges of an element differed by 0.01 e in the median, and by about 0.3 e at most, in perchlorates, where our DFT code's match a calculation with all the electrons."}, "notes": ["Sites are numbered by element in the order of the structure's list, and are given only where an element's atoms differ by 0.05 e or more.", "A Bader charge is not an oxidation state: in a salt it's usually smaller, and in an alloy it also counts how the atoms share the space.", "Our own script averages the atoms' charges, and gives any maximum of the density on a bond between two like atoms of a non-metal or metalloid to those atoms.", "Electrons between the atoms, as in an electride, count as an atom's unless the density has a maximum there.", "The values leave out spin–orbit coupling."], "values": {"mean_charges_e": {"Cu": 0.13, "Ag": 0.08, "Au": -0.36}, "charges_of_unlike_sites_e": {"Ag1": -0.03, "Ag2": 0.12, "Ag3": 0.12, "Ag4": 0.04, "Ag5": 0.12}, "mean_basin_volumes_Å3": {"Cu": 13.5, "Ag": 16.5, "Au": 19.8}}, "structure": {"cell": {"a": 4.085, "c": 16.267}, "sites": [["Cu", "1a", 0, 0, 0], ["Ag", "1c", 0.5, 0.5, 0], ["Ag", "1d", 0.5, 0.5, 0.5], ["Ag", "2h", 0.5, 0.5, 0.2456], ["Ag", "4i", 0, 0.5, 0.1183], ["Ag", "4i", 0, 0.5, 0.3728], ["Au", "1b", 0, 0, 0.5], ["Au", "2g", 0, 0, 0.2457]], "relaxed_in": "r²SCAN", "starting_structure": "a calculated one from the Alexandria database"}, "ground_state": {"method": "r²SCAN", "program": "our DFT code", "energy_above_hull_meV_per_atom": 26, "magnetic_order": "none"}, "run_times": {"this_property": ["Our DFT code, r²SCAN single point with Bader charges (16 atoms, 768 k-points): 35 s on 16 vCPUs (Intel Xeon)."]}}